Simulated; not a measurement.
{"formula": "LaIrPtGa2", "space_group": "P4/nmm", "property": "optical response and colour of a metal", "method": {"name": "r²SCAN", "program": "dft", "known_error": "In our tests on 21 metals, its reflectance near 633 nm missed the measured one by 4 percentage points in the median, but by 19 to 28 in copper, TiN and AuAl₂, and in an earlier test by 38 in VN."}, "notes": ["The spectrum is that of independent particles, without local fields or spin–orbit coupling. The free electrons' damping isn't calculated, but taken as 0.1 eV. The transitions between bands are smeared by 0.1 eV, and their lifetimes, which would smooth peaks and dips, are left out.", "A reflectance is a flat surface's at normal incidence, and the colour is that of its mirror reflection in daylight. They and ε are means over polarisations. The film is free-standing and has that mean ε, and the sunlight is AM1.5G. The sphere is far smaller than the wavelength, and a value for a range is a mean over photon energy.", "r²SCAN misplaces the f levels of La, so the transitions from or to them are unreliable.", "The lowest plasmon is taken as the first energy at which ε₁ rises through zero with an ε₂ under 2, or under 5 if that zero is sharp. The strongest peak of energy loss can lie far higher. Over 8 eV ε₁ often grazes zero, so the plasmon can be many eV wide, and another zero could have counted. Its energy hasn't been tested against measurement."], "structure": {"origin_choice": 2, "cell": {"a": 4.343, "c": 10.17}, "sites": [["La", "2c", 0.25, 0.25, 0.2392], ["Ir", "2a", 0.75, 0.25, 0], ["Pt", "2c", 0.25, 0.25, 0.6308], ["Ga", "2b", 0.75, 0.25, 0.5], ["Ga", "2c", 0.25, 0.25, 0.8782]], "relaxed_in": "r²SCAN", "starting_structure": "a calculated one from the Open Quantum Materials Database"}, "values": {"unscreened_plasma_energy_of_free_electrons_eV": 4.02, "least_unscreened_plasma_energy_over_polarisations_eV": 3.12, "polarisation_of_plasmon_and_onset": "across c", "lowest_plasmon_eV": 13.69, "interband_onset_eV": null, "reflectance_percent": {"450 nm": 51, "550 nm": 52, "633 nm": 54, "650 nm": 53}, "permittivity_at_633_nm": {"ε1": 0.28, "ε2": 21}, "interband_ε2": {"0.5 eV": 54, "0.75 eV": 40, "1 eV": 35, "1.25 eV": 25, "1.5 eV": 22, "2 eV": 21, "3 eV": 11, "5 eV": 7.4}, "colour_CIELAB": {"L*": 78, "a*": 2, "b*": 3, "C*": 3}, "sunlight_absorbed_by_an_opaque_piece_percent": 42, "daylight_through_a_10_nm_film_percent": 26, "width_of_hyperbolic_range_eV": 0.0, "absorption_of_a_small_sphere_in_water_um2_per_um3": {"400 to 700 nm": 17, "700 to 1350 nm": 5.6}, "mean_interband_ε2_from_800_to_2500_nm": 34}, "ground_state": {"method": "r²SCAN", "program": "dft", "energy_above_hull_meV_per_atom": 0, "magnetic_order": "none"}, "notes_on_the_results": {"notes": ["The free electrons' plasma energy is 4.02 eV (4.4 across c and 3.1 along c). The plasmon is given for light polarised across c, where the crystal conducts best. That polarisation's ε₁ first rises through zero at 1.07 eV, but with an ε₂ of 24 that is too damped to count as a plasmon. The lowest zero that is sharp, or has little loss, is the plasmon at 13.69 eV.", "For light polarised across c, the ε₂ of the transitions between bands is already over 1 at 0.3 eV, the lowest energy that is looked at, so no onset is given. A clear window, in which it stays under 1 just above the plasmon, is looked for only where the plasmon lies under 5 eV.", "At 633 nm, by axis, ε is 0.36 + 25i across c and 0.13 + 13i along c. Depending on the polarisation, it reflects 57% across c and 47% along c, a contrast of 10 points.", "The absorption of a small sphere of it in water has no strong, clear peak between 0.5 and 5 eV, but rises to 64 μm² per μm³ by 5 eV. The sphere's plasmon needs ε₁ near −3.5 and a small ε₂.", "From 5.57 eV to 6.88 eV, ε₁ is negative for one polarisation and positive for another, and that is the widest of several such stretches. But to count as hyperbolic it has to be larger in size than ε₂ in both, and no such range is 0.05 eV wide. Within that stretch it comes nearest at 5.84 eV, where ε is 1.1 + 5.6i across c and −2.4 + 6.3i along c."]}, "run_times": {"this_property": ["r²SCAN single point with independent-particle optics (10 atoms, 294 k-points, 147-point k-mesh for the optics, 176 bands, k·p interpolation between the k-points): 2.2 min on 4 vCPUs (AMD EPYC)."]}}